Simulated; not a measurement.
{"formula": "YRh", "space_group": "Pm-3m", "property": "relaxed structure and ground state", "method": {"name": "RPBE", "program": "dft", "in_general": "The crystal is relaxed with density functional theory in a plane-wave PAW code, using RPBE, a GGA functional, with spin. DFT starts from a learned potential's guess (PET-MAD or PET-OMat) where that lies near the starting structure, and from the starting structure too where the guess goes far. A few collinear magnetic orders are tried wherever a moment survives, and the relaxation keeps the starting symmetry unless such an order lowers it. All this is at 0 K, for perfectly ordered crystals, without zero-point energy, spin–orbit coupling, a Hubbard U or long-range dispersion forces."}, "structure": {"cell": {"a": 3.464}, "sites": [["Y", "1a", 0, 0, 0], ["Rh", "1b", 0.5, 0.5, 0.5]], "relaxed_in": "RPBE", "starting_structure": "a measured one from the Crystallography Open Database", "before_relaxation": {"space_group": "Pm-3m", "cell": {"a": 3.407}, "sites": [["Y", "1a", 0, 0, 0], ["Rh", "1b", 0.5, 0.5, 0.5]]}}, "values": {"volume_Å3_per_atom": 20.78, "density_g_per_cm3": 7.66, "formation_energy_eV_per_atom": -0.826, "band_gap_eV": 0.0, "magnetic_order": "none"}, "measured": ["Measured at an unlisted temperature: a = 3.407 Å (Dwight et al., Acta Crystallographica 18, 835, 1965; COD 2310893). The relaxed volume is 5.1% larger."], "notes_on_the_results": {"notes": ["Relaxed YRh: space group Pm-3m, 2 atoms in the primitive cell, 20.78 Å³ per atom, 7.66 g/cm³", "Neighbours: Y has 8 Rh at 3.00 Å and 6 Y at 3.46 Å. Rh has 8 Y at 3.00 Å and 6 Rh at 3.46 Å.", "Formation energy: −0.826 eV per atom, from hcp Y (space group P6_3/mmc) and fcc Rh (space group Fm-3m).", "Magnetism: no moments. No lower state came from starting with parallel spins.", "Band gap (RPBE): none, so it is a metal. The density of states at the Fermi level, averaged over about 0.1 eV, is 0.49 per eV per atom."]}, "run_times": {"this_calculation": ["RPBE single point, 4 runs (2 atoms): from 2 s (256 k-points, spin-polarised) to 3 s (1,372 k-points, spin-polarised, light settings) on 4 vCPUs (AMD EPYC), summing to 10 s.", "RPBE relaxation, 2 runs (2 atoms): 4 s (2,916 k-points, 5 steps) and 8 s (5,324 k-points, 4 steps) on 4 vCPUs.", "RPBE single point with band energies (2 atoms, 11×11×11 k-mesh, bands at 190 k-points): 3 s on 4 vCPUs (AMD EPYC).", "Together these used 1.7 vCPU-minutes."]}}